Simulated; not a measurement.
{"material": "amorphous Si₈₆Ca₈B₆ oxynitride with 35% N", "nominal_atomic_percent": {"B": 2.3, "Ca": 3.07, "N": 21.58, "O": 40.08, "Si": 32.97}, "how_its_cells_were_made": "The learned potential PET-MAD-S 1.6 cooled 6 melts of about 100 atoms (starting temperature 4000 to 4500 K) at 110 to 120 K/ps, with its pressure corrected to DFT's, to 45% of their starting temperature, and then to 300 K in a few ps. VASP, in r²SCAN+rVV10 without spin, then relaxed each glass's atoms and volume at 0 K. Springs kept the hot anions from pairing. So fast a quench leaves more disorder than a real glass has, and the composition may really crystallise or unmix.", "caution": "Some of these results are doubtful; see the notes after them.", "cells": 6, "density": {"method": "The volume that VASP's r²SCAN+rVV10 gave after the learned potential's quench.", "known_error": "It was 4% from the measured density (root mean square) in 45 oxide glasses and dense films.", "g_per_cm3": 2.61}, "thermal_conductivity": {"method": "Calculated by the harmonic theory of Allen and Feldman, in r²SCAN+rVV10 without spin, by our plane-wave PAW DFT code. That relaxed each cell's atoms again at its volume, to 0.003 eV/Å, and found its force constants by perturbation theory, at 500 eV and Γ. They were interpolated to 4×4×4 wavevectors, with the long-ranged forces of the Born charges. A mode's diffusivity sums its couplings to the others by the heat flux, and we gave that sum's delta function a Gaussian's standard deviation of 1.6 to 1.7 meV, which is four spacings of the lower half of the modes. The modes have Bose–Einstein statistics, and the structure is frozen at every temperature. Anharmonicity, the long free paths of sound waves, any electrons' heat and a film's interfaces are left out.", "known_error": "It usually reads low, and it failed its check on films. For about 55 bulk oxide glasses at room temperature, it gave a median 0.8 of the measured value, and 0.65 to 1.1 for eight in ten. About a quarter of those were measured as diffusivities, which we multiplied by our own heat capacities. For 19 oxide and nitride films the median was 0.8 too, but that range was 0.5 to 1.6, and it predicted the changes between one laboratory's films no better than assuming none. In–Zn and In–Ga–Zn oxides read 0.45 to 0.75, and no oxide of Hf or Zr could be checked. Other temperatures are nearly unchecked, and the cold values can be much lower still, as Si₃N₄'s was at 100 K.", "numerical_tests": "In tests on three to fourteen oxide cells each, other k-points, a higher cutoff or HSE06 moved the value at 300 K by under 2%. Twice the atoms moved Al₂O₃'s by 2%, and SiO₂'s by −1 ± 8%. VASP's force constants, with our own sum, agreed within 3% in two cells.", "at_300_k_w_per_m_k": 0.994, "its_standard_error_over_the_cells": 0.03, "by_cell_at_300_k_w_per_m_k": {"1": 0.947, "2": 1.02, "3": 1.12, "4": 0.915, "5": 0.976, "6": 0.991}, "thermal_diffusivity_at_300_k_mm2_per_s": 0.528, "by_temperature_w_per_m_k": {"100 K": 0.431, "150 K": 0.641, "200 K": 0.794, "250 K": 0.907, "300 K": 0.994, "400 K": 1.11, "500 K": 1.19, "600 K": 1.23}}, "minimum_thermal_conductivity": {"method": "Cahill and Pohl's formula, for comparison, with the speeds of sound from Voigt's averages of VASP's r²SCAN+rVV10 elastic constants. For those a learned potential proposed how the ions follow a strain.", "known_error": "For about 75 oxides and nitrides, the value at 300 K was a median 1.0 times the measured one, and 0.7 to 1.6 for eight in ten. Such cells' Young's moduli average about a fifth under the measured ones, so the speeds are probably a tenth low.", "longitudinal_and_transverse_speeds_km_per_s": [7.24, 4.22], "at_300_k_w_per_m_k": 1.3, "at_high_temperature_w_per_m_k": 1.6}, "thermodynamics": {"method": "Our harmonic sums over the same r²SCAN+rVV10 modes of our DFT code, at constant volume.", "known_error": "They weren't checked against measurements. They leave out anharmonicity, expansion, the glass transition and the configurational entropy.", "heat_capacity_j_per_g_k": {"100 K": 0.229, "150 K": 0.38, "200 K": 0.511, "250 K": 0.624, "300 K": 0.72, "400 K": 0.865, "500 K": 0.963, "600 K": 1.03}, "vibrational_entropy_at_300_k_j_per_k_and_mole_of_atoms": 12.7, "zero_point_energy_mev_per_atom": 106.0}, "vibrations": {"method": "Our sums over the same harmonic r²SCAN+rVV10 modes and Allen–Feldman diffusivities of our DFT code, with the cells pooled. A participation ratio is 1 where all atoms share a mode's energy equally.", "known_error": "They weren't checked against measurements. In four cells of various glasses, VASP's wavenumbers agreed within about 5 cm⁻¹ (root mean square). So small a cell describes the lowest band poorly, and overstates a localised mode's participation ratio.", "columns": ["per cent of the modes", "their mean diffusivity in mm²/s", "per cent of the conductivity at 300 K", "their mean participation ratio at Γ", "per cent of the infrared intensity at Γ, by the Born charges of every cell"], "by_wavenumber_per_cm": {"0 to 100": [3.6, 1.014, 11.8, 0.28, 0.2], "100 to 200": [10.9, 0.74, 25.0, 0.42, 0.8], "200 to 300": [12.0, 0.62, 21.6, 0.45, 1.5], "300 to 400": [12.9, 0.535, 18.0, 0.47, 3.6], "400 to 500": [11.4, 0.406, 10.5, 0.45, 7.3], "500 to 600": [6.8, 0.313, 4.1, 0.4, 4.3], "600 to 700": [6.5, 0.316, 3.2, 0.31, 4.9], "700 to 800": [7.8, 0.243, 2.3, 0.31, 7.2], "800 to 900": [6.7, 0.192, 1.2, 0.23, 13.7], "900 to 1000": [6.5, 0.177, 0.8, 0.16, 21.5], "1000 to 1100": [6.8, 0.229, 0.8, 0.18, 18.6], "1100 to 1200": [5.2, 0.235, 0.5, 0.14, 9.0], "1200 to 1300": [1.9, 0.168, 0.1, 0.06, 3.4], "1300 to 1400": [0.6, 0.074, 0.0, 0.03, 2.2], "1400 to 1500": [0.3, 0.072, 0.0, 0.02, 1.1], "1600 to 1700": [0.1, 0.031, 0.0, 0.02, 0.2], "2000 to 2100": [0.1, 0.02, 0.0, 0.02, 0.4]}}, "dielectric_response": {"method": "Perturbation theory in r²SCAN+rVV10 by our DFT code, on a shifted 2×2×2 mesh, with the ions' part from the harmonic modes at Γ. One soft mode can dominate that part in a cell, so these are medians over every cell.", "known_error": "These weren't themselves checked against measurements. In 356 oxide cells both constants were a median 2% above those of a method in VASP, whose static constant erred by about 25% against measured oxides. That one was 1.6 to 1.8 times too high for five of nine films with much La or Zr, and only 0.4 to 0.6 of the four highest measured constants, those of Nb₂O₅, SrTa₂O₆, LaLuO₃ and a bismuth borate.", "electronic_dielectric_constant": 2.82, "static_dielectric_constant": 6.22, "mean_born_charges_e": {"B": 2.05, "Ca": 2.39, "N": -2.09, "O": -1.78, "Si": 3.17}}, "notes_on_the_results": {"caution": ["In these cells, as last relaxed in r²SCAN+rVV10 by our DFT code, boron has only two neighbours within 2 Å at 1 of 14 sites. The learned potential's fast quench often leaves such atoms, which a real glass needn't have. In r²SCAN+rVV10, cells with them typically have a harmonic mode at 1,800 to 2,100 cm⁻¹, which cells without them lack."]}, "run_times": ["r²SCAN+rVV10 relaxation, perturbation theory with a field and Allen–Feldman sums in our DFT code, 6 runs (99 to 102 atoms): 300 to 406 s each on 16 vCPUs (AMD EPYC)."]}